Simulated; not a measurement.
{"formula": "La3Pd2Zn4", "space_group": "C2/m", "property": "optical response and colour of a metal", "method": {"name": "r²SCAN", "program": "dft", "known_error": "In our tests on 21 metals, its reflectance near 633 nm missed the measured one by 4 percentage points in the median, but by 19 to 28 in copper, TiN and AuAl₂, and in an earlier test by 38 in VN."}, "notes": ["The spectrum is that of independent particles, without local fields or spin–orbit coupling. The free electrons' damping isn't calculated, but taken as 0.1 eV. The transitions between bands are smeared by 0.1 eV, and their lifetimes, which would smooth peaks and dips, are left out.", "A reflectance is a flat surface's at normal incidence, and the colour is that of its mirror reflection in daylight. They and ε are means over polarisations. The film is free-standing and has that mean ε, and the sunlight is AM1.5G. The sphere is far smaller than the wavelength, and a value for a range is a mean over photon energy. The dip is the lowest clear local minimum from 390 to 750 nm, and its place is only rough.", "r²SCAN misplaces the f levels of La, so the transitions from or to them are unreliable.", "The lowest plasmon is taken as the first energy at which ε₁ rises through zero with an ε₂ under 2, or under 5 if that zero is sharp. The strongest peak of energy loss can lie far higher. Over 8 eV ε₁ often grazes zero, so the plasmon can be many eV wide, and another zero could have counted. Its energy hasn't been tested against measurement."], "structure": {"cell": {"a": 11.147, "b": 4.459, "c": 8.696, "beta": 109.99}, "sites": [["La", "2a", 0, 0, 0], ["La", "4i", 0.3241, 0, 0.3414], ["Pd", "4i", 0.3939, 0, 0.7278], ["Zn", "4i", 0.0425, 0, 0.3797], ["Zn", "4i", 0.2756, 0, 0.9447]], "relaxed_in": "r²SCAN", "starting_structure": "a calculated one from the Alexandria database"}, "values": {"unscreened_plasma_energy_of_free_electrons_eV": 3.85, "least_unscreened_plasma_energy_over_polarisations_eV": 3.28, "polarisation_of_plasmon_and_onset": "in the direction in which the crystal conducts best", "lowest_plasmon_eV": 11.76, "interband_onset_eV": null, "reflectance_percent": {"450 nm": 44, "550 nm": 60, "633 nm": 72, "650 nm": 74}, "permittivity_at_633_nm": {"ε1": -11, "ε2": 8.8}, "dip_in_reflectance": {"wavelength_nm": 410, "reflectance_percent": 40}, "interband_ε2": {"0.5 eV": 95, "0.75 eV": 66, "1 eV": 47, "1.25 eV": 32, "1.5 eV": 22, "2 eV": 8.3, "3 eV": 7.9, "5 eV": 5.4}, "plasmonic_quality_−ε1/ε2_at_633_nm": 1.3, "colour_CIELAB": {"L*": 82, "a*": 3, "b*": 16, "C*": 17}, "sunlight_absorbed_by_an_opaque_piece_percent": 32, "daylight_through_a_10_nm_film_percent": 43, "width_of_hyperbolic_range_eV": 0.0, "absorption_of_a_small_sphere_in_water_um2_per_um3": {"400 to 700 nm": 29, "700 to 1350 nm": 3.5}, "mean_interband_ε2_from_800_to_2500_nm": 49}, "ground_state": {"method": "r²SCAN", "program": "dft", "energy_above_hull_meV_per_atom": 24, "magnetic_order": "none"}, "notes_on_the_results": {"notes": ["The free electrons' plasma energy is 3.85 eV (4.1 at 20° from c, 4.1 along b and 3.3 at 40° from a). The plasmon is given for light polarised in the direction in which the crystal conducts best. That polarisation's ε₁ first rises through zero at 4.27 eV, but with an ε₂ of 4.9 that is too damped to count as a plasmon. With such a loss a zero counts only if its width is under a fifth of its energy, and this one's width is 1.49 eV. The lowest zero that is sharp, or has little loss, is the plasmon at 11.76 eV.", "Up to 8 eV, the mean ε₂ of the transitions between bands has a local peak of 8.8 at 3.4 eV. For light polarised in the direction in which the crystal conducts best, the ε₂ of the transitions between bands is already over 1 at 0.3 eV, the lowest energy that is looked at, so no onset is given. A clear window, in which it stays under 1 just above the plasmon, is looked for only where the plasmon lies under 5 eV.", "At 633 nm, depending on the polarisation, the reflectance runs from 71 to 75%, a contrast of 4 points.", "The absorption of a small sphere of it in water has no strong, clear peak between 0.5 and 5 eV, but rises to 78 μm² per μm³ by 5 eV. The sphere's plasmon needs ε₁ near −3.5 and a small ε₂.", "From 5.08 eV to 5.59 eV, ε₁ is negative for one polarisation and positive for another, and that is the widest of several such stretches. But to count as hyperbolic it has to be larger in size than ε₂ in both, and no such range is 0.05 eV wide. Within that stretch it comes nearest at 5.32 eV, where ε is −1.2 + 5.6i along b and 0.41 + 5.3i at 13° from a."]}, "run_times": {"this_property": ["r²SCAN single point with independent-particle optics (9 atoms, 375 k-points, 164 bands, k·p interpolation between the k-points): 52 s on 16 vCPUs (AMD EPYC)."]}}